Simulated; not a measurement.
{"formula": "GeSb4S7", "space_group": "P-3m1", "property": "Seebeck coefficient against doping and temperature", "of": {"carriers": "holes"}, "method": {"name": "Boltzmann equation at a constant relaxation time, on r²SCAN's bands with spin–orbit coupling and without rVV10", "program": "The DFT code and BoltzTraP2 26.3.1", "known_error": "In our tests on 18 doped crystals with gaps under 1 eV in r²SCAN, it missed 76 measured coefficients by 24 μV/K in the median, and nine in ten by under 100."}, "notes": ["BoltzTraP2 interpolated the bands from 61 k-points that symmetry leaves distinct, and misses further points near the edges by about 15 meV.", "The undoped values hang on the gap, and the coefficient above all on the assumption that electrons and holes have the same relaxation time. At 300 K they hold only for a perfect crystal, since a real one's defects can outnumber so few carriers.", "Each mass is that of one parabolic band with as many holes and the same conductivity or Seebeck coefficient. Those are of the holes alone, and count the undoped crystal's own among them.", "The values without an axis are for grains of all orientations side by side.", "While one sign of carrier conducts, the coefficient depends on how the relaxation time changes with energy, and not on its length. The second set of values has scattering in proportion to the density of states, which in doped crystals missed measurements by more, nearly always falling short, and sometimes had the wrong sign.", "The highest power factor is sought among the dopings of 10¹⁷ to 10²¹ per cm³ that give the coefficient the carriers' own sign, and leave the Fermi level within 0.5 eV of the gap.", "Doping only moves the Fermi level in the static crystal's bands, which is crude at 10²¹ per cm³. Phonon drag and polarons are left out, and whether the crystal can be so doped or so heated isn't calculated.", "The remaining notes are on the crystal's structure and ground state.", "Without spin–orbit coupling, a narrow gap in r²SCAN+rVV10 of a compound of Sb, Te, Hg or Tl can be too wide as well as too narrow."], "caution": "Some of these results are doubtful; see the notes after them.", "structure": {"cell": {"a": 3.877, "c": 21.718}, "sites": [["Ge", "1a", 0, 0, 0], ["Sb", "2d", "1/3", "2/3", 0.1544], ["Sb", "2d", "1/3", "2/3", 0.4164], ["S", "1b", 0, 0, 0.5], ["S", "2c", 0, 0, 0.22], ["S", "2d", "1/3", "2/3", 0.6496], ["S", "2d", "1/3", "2/3", 0.9299]], "relaxed_in": "r²SCAN+rVV10", "starting_structure": "a calculated one from the Open Quantum Materials Database"}, "values": {"seebeck_coefficient_microvolt_per_K": null}, "ground_state": {"method": "r²SCAN+rVV10", "program": "dft", "energy_above_hull_meV_per_atom": 87, "magnetic_order": "none"}, "notes_on_the_results": {"notes": ["The interpolation misses further points near the edges by about 15 meV, which is more than our check allows. So the figures are only a guide, and aren't counted as this crystal's values.", "The undoped crystal's own electrons and holes change the coefficient by 10 μV/K or more up to 10¹⁸ per cm³ at 600 K and up to 10¹⁹ at 900 K, and the second set's often at heavier doping and lower temperature too. Those values, of which some even have their sign reversed, hang on the gap, and on giving electrons and holes the same relaxation time. r²SCAN usually makes a gap too narrow.", "The bands have a gap of 0.50 eV, against a gap of 0.59 eV without spin–orbit coupling.", "Within 0.3 eV of their top, the valence bands have maxima at A (one valley) and at a point near k = (0.32, 0, 0.25) (6 valleys, 0.04 eV lower). Here k is in the reciprocal axes of the conventional cell. Valleys with a barrier of under 15 meV between them count as one.", "The remaining notes are on the crystal's structure and ground state.", "Another structure of this formula, one built by analogy with a form of SnSb₄S₇, in space group P2_1/m, whose strongest bonds, judged by their lengths, form chains, lies 62 meV per atom below the crystal."]}, "run_times": {"this_property": ["r²SCAN single point, 2 runs (12 atoms): 6 s (36 k-points) and 13 s (200 k-points) on 4 vCPUs (AMD EPYC).", "r²SCAN single point with band energies (12 atoms, 144 k-points, bands at 60 k-points): 14 s on 16 vCPUs (AMD EPYC).", "r²SCAN single point with band energies (12 atoms, 144 k-points, bands at 3 k-points): 9 s on 4 vCPUs (AMD EPYC).", "r²SCAN+SOC single point with band energies (12 atoms, 144 k-points, bands at 28 k-points): 13 s on 16 vCPUs (AMD EPYC).", "r²SCAN+SOC single point with band energies, 2 runs (12 atoms, 144 k-points): 66 s (bands at 10 k-points) and 1.8 min (bands at 55 k-points) on 4 vCPUs (Intel Xeon).", "BoltzTraP2, band interpolation and Boltzmann transport (12 atoms, 11 bands, 61 irreducible k-points): 3 s on 4 vCPUs (AMD EPYC).", "BoltzTraP2, band interpolation and search for valleys (12 atoms, 11 bands, 61 irreducible k-points): 4 s on 4 vCPUs (AMD EPYC).", "Together these used 21 vCPU-minutes."]}}